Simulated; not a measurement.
{"formula": "In7GaO12", "space_group": "C2/c", "property": "point defect", "of": {"defect": "O vacancy", "site": ["O", "8f", 0.1269, 0.3665, 0.0392]}, "method": {"name": "r²SCAN supercell at one k-point, searched from several starting structures in PBEsol, corrected for its size, and set against HSE06's band edges", "program": "VASP 6.6.1, with our DFT code for the band edges and the permittivity, and pydefect 0.10.1 for the correction", "known_error": "Seven anion vacancies' levels were 0.6 eV from measured ones on average; formation energies were 0.5 eV off for Schottky and Frenkel pairs, nearly all in halides, and a like calculation of neutral oxygen vacancies was 0.8 eV off."}, "notes": ["The remaining notes are on the crystal's structure and ground state.", "The gap of an oxide of Zn, Cd, In or tetravalent Sn in r²SCAN is often half the real one."], "caution": "Some of these results are doubtful; see the notes after them.", "structure": {"cell": {"a": 14.171, "b": 10.045, "c": 10.043, "beta": 134.84}, "sites": [["In", "4a", 0, 0, 0], ["In", "4e", 0, 0.2204, 0.25], ["In", "4e", 0, 0.7093, 0.25], ["In", "8f", 0.2148, 0.2512, 0.7178], ["In", "8f", 0.2446, 0.4973, 0.5299], ["Ga", "4b", 0, 0.5, 0], ["O", "8f", 0.0841, 0.3729, 0.4545], ["O", "8f", 0.098, 0.1341, 0.7419], ["O", "8f", 0.1269, 0.3665, 0.0392], ["O", "8f", 0.1336, 0.4155, 0.7617], ["O", "8f", 0.1346, 0.1396, 0.2293], ["O", "8f", 0.1398, 0.0983, 0.5065]], "relaxed_in": "r²SCAN", "starting_structure": "an ordered model of a disordered alloy, made by putting other elements into a structure from the Materials Project or the Crystallography Open Database and relaxing it with the learned potential PET-OMat"}, "values": {"host_band_gap_eV": 2.66, "stable_charges": [2, 1, 0], "further_charges_may_be_stable": true, "transition_levels": [{"charges": "+2/+1", "above_valence_band_eV": 2.56, "below_conduction_band_eV": 0.1, "kind": "shallow donor"}, {"charges": "+1/0", "above_valence_band_eV": null, "below_conduction_band_eV": null}], "formation_energy_with_fermi_level_at_valence_band_top_eV": {"+2": -4.17, "+1": -1.6, "0": 1.03}, "formation_energy_with_fermi_level_in_mid_gap_eV": -1.51, "growth_for_these_energies": {"favours_the_defect": "most", "chemical_potentials_from_elements_at_0_K_eV": {"O": -3.07}, "in_equilibrium_with": ["the phases into which the crystal would decompose, in its place", "solid InGaO₃ from the Materials Project", "solid InO from Alexandria"]}, "opposite_growth": {"chemical_potentials_from_elements_at_0_K_eV": {"O": -1.1}, "in_equilibrium_with": ["the phases into which the crystal would decompose, in its place", "O₂ gas at 1000 K and 1 bar"], "adds_to_formation_energy_eV": 1.97}}, "ground_state": {"method": "r²SCAN", "program": "our DFT code", "energy_above_hull_meV_per_atom": 19, "magnetic_order": "none"}, "notes_on_the_results": {"notes": ["Charges from +2 to 0 were calculated, in a supercell of 80 atoms whose images lie 10.0 Å apart. There, at one mean-value k-point, away from Γ, VASP relaxed eight defect structures with PBEsol, and then, with r²SCAN, the best at each charge that the defect held. A relaxation stops, often at its first step in the second functional, once it is predicted to gain under 4 meV more in the first or 8 meV in the second, and that gain is counted. One that runs out of steps may have up to 50 meV left. The size correction (after Kumagai and Oba) uses a static permittivity of 10.8 to 11.0 by axis. Of three sites it is on the one that is lowest at a charge of +2, by 0.12 and 0.43 eV in PBEsol. Its other charges were started only there, and on another site its levels may differ. Of the six sites that O has, only three were calculated.", "Aligned by the mean electrostatic potential, HSE06's valence-band top lies 0.73 eV below r²SCAN's, and its conduction-band bottom 0.22 eV above r²SCAN's, whose gap is 1.71 eV with the supercell's settings. Unless it is said below, a deep level stays put while those edges move, so its depth changes by that edge's shift.", "The level (+2/+1) is shallow: no deeper state of its electron was found by a search that began in PBEsol, and a hydrogen-like model with a calculated band mass of 0.21 free-electron masses binds it by roughly 0.097 eV. The level (+1/0) is shallow: no deeper state of its electron was found by a search that began in PBEsol, and a hydrogen-like model with a calculated band mass of 0.21 free-electron masses binds it by roughly 0.024 eV. It isn't clear whether one of its orbitals shifts with a band edge from r²SCAN to HSE06, which leaves its donor level and its acceptor level unsettled.", "At a charge of +2, its nearest Ga (at first 2.05 Å away) moves about 0.25 Å outwards, and its 3 nearest In (at first 2.16 to 2.21 Å away) move about 0.2 Å outwards.", "These energies put the crystal 19 meV per atom above its competing phases of other formulas, which is within the functional's error, so it is taken as level with them, which narrows the chemical potentials' range or fixes them.", "No run was made at a negative charge, since the search stops where PBEsol shows no level of the defect's own for more electrons, so such a state isn't ruled out.", "These numbers aren't settled, and are only for information. Counted from the valence-band top, the runs put the level (+1/0) at 2.63 eV.", "O₂ is taken as no richer than at 1000 K and 1 bar, and all else is at 0 K. With the Fermi level less than 2.08 eV above the valence-band top its energy is below zero, so it would form until it had pushed the Fermi level back.", "HSE06 often makes so wide a gap too narrow, by a few tenths of an eV or, in the widest, by over 2 eV, so levels may lie further from one edge or both than is given, and one just inside the true gap may be missed. The edges' error also passes into the formation energies of charged states, and of those with a shallow or localised carrier."]}, "run_times": {"this_property": ["Our DFT code, r²SCAN single point (40 atoms, 24 k-points): 13 s on 4 vCPUs (AMD EPYC).", "Our DFT code, HSE06 single point with band energies (40 atoms, 3×3×3 k-mesh, bands at 3 k-points): 5.2 min on 32 vCPUs (AMD EPYC).", "Our DFT code, r²SCAN single point with band energies (40 atoms, 32 k-points, bands at 4 k-points): 14 s on 16 vCPUs (AMD EPYC).", "Our DFT code, r²SCAN DFPT Γ-point phonons, permittivity and Born charges with their ground state (40 atoms, 3×3×3 k-mesh, further k-points of its own for the field's response): 6.8 min on 16 vCPUs (AMD EPYC).", "pydefect, finite-size charge corrections, 10 runs: 2 to 3 s each on 4 vCPUs (AMD EPYC), summing to 26 s.", "Its runs, timed or not, include those on the perfect crystal, and any on an element, but not those behind its hull of competing phases."]}}